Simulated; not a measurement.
{"material": "amorphous SiO₂/largely crystalline HfO₂ with an oxide layer of 50% Sn and 50% Zr", "family": "dipole layers between amorphous silica and largely crystalline hafnia", "design": {"dopant": "Zr", "codopant": "Sn", "share": 50}, "added_cations_1e14_per_cm2": {"Sn": 3.63, "Zr": 3.63}, "method": "Learned potentials made this structure. NEP89 quenched the two films, and PET-MAD relaxed them, and then, with every mass set to 25 u, melted the middle of the stack at 5000 K, held it at 3200 K for 4.5 ps, cooled it to 1400 K in 9 ps and then to 100 K, and relaxed it. r²SCAN at 500 eV (PAW, Γ point, dipole correction) then relaxed it for up to 12 steps, towards 0.12 eV/Å. Atoms tagged 0 stayed where the potentials put them, and those tagged 2 moved as one body. The undoped stacks' and crystalline oxides' values were calculated beforehand in the DFT code, with the same PAW files. A threshold shift is the vacuum step of a blank, which is the same stack with a layer of HfO₂, less this stack's.", "check_against_measurements": "This method missed its check: for six elements, differences between mean shifts were 0.32 V off, where 0.25 was allowed and predicting no change gives 0.44. That supports a large change's direction, and not its size. The other quantities are unchecked. No measured shift was compared for Sn. No measured shift was compared for Zr.", "limits": "There is no silicon channel, gate metal or fixed charge, and the layer was put at the interface by hand. The potentials have no explicit long-range electrostatics. PET-MAD's energies favour large dipoles more than r²SCAN's do, so it probably exaggerates differences between layers. The slab's free faces can set its gap. The melt's height is fixed by an assumed volume for each oxide, which the added thickness mostly repeats.", "note": "This is one small glass. Its step scatters from glass to glass by 0.6 to 1.2 V, depending on the layer, so only the mean of many is a prediction. A state's shares are as the DFT code divides it among the atoms, and another division would give other shares.", "zero_of_the_shifts": "The blank only adds HfO₂ to HfO₂, which should shift nothing, yet its vacuum step lies 0.26 ± 0.05 V from that of the stack with no layer, for an unknown cause. So the zero of these shifts is unsure by about that much, and those from the blank were mostly more negative than the measured ones. This layer's mean shift is negative from the blank and positive from the stack with no layer, so the calculation doesn't show which way it moves a threshold.", "threshold_shift_of_all_cells_V": {"mean": -0.092, "standard_error": 0.066, "cells": 121, "mean_from_the_stack_with_no_layer": 0.193}, "r2SCAN": {"vacuum_step_hafnia_less_silica_eV": -1.322, "slab_gap_eV": 2.872, "highest_filled_state_shares": {"O": 0.94, "Si": 0.0, "Hf": 0.06, "Sn": 0.0, "Zr": 0.0}, "lowest_empty_state_shares": {"O": 0.57, "Si": 0.05, "Hf": 0.02, "Sn": 0.36, "Zr": 0.01}, "threshold_shift_V": 0.231, "largest_force_left_eV_per_angstrom": 0.078, "dopants": {"Sn": {"effective_coordination_number": 4.7, "oxygen_bond_angstrom": 2.007, "share_of_its_oxygens_on_Si": 0.5, "share_of_its_oxygens_on_Hf": 0.38}, "Zr": {"effective_coordination_number": 4.9, "oxygen_bond_angstrom": 2.06, "share_of_its_oxygens_on_Si": 0.29, "share_of_its_oxygens_on_Hf": 0.59}}, "Si_O_Si_bridges": 41, "oxygens_on_one_Si": 14, "O_O_bonds": 0}, "structure_from_the_learned_potentials": {"cell_angstrom": [10.5, 10.5, 29.0], "elements": "O O O Si O O Si Si O O O O O O Si O O Si Si O O O Si O O Si Si Si Si O O O Si Si O O O O O O O O O Si O Si O O O O O O Si Si Si O Si O Si O Si O O Si O Si Si O O O O O O O Hf Hf O O O Hf O O O Hf O Hf Hf O O O O Hf O Hf O O Hf O Hf O Hf O O Hf O Hf O O O O O O Hf O O O O Hf Hf Hf O O O O O Hf O Hf O O O Hf Hf Hf O O Hf O Hf O O O O O Sn O O O Sn O Zr O Zr O O O O O O O O Zr Zr O Sn O O Sn", "tags": "010101000100110001111001111100000010100001110011001100111000000011110011212111122111122221111111211112222122122221112211222111121211211221221121111111111111111111111111", "positions_angstrom": [[1.491, 1.993, 8.649], [2.014, 4.218, 9.909], [9.067, 2.102, 5.143], [6.828, 1.738, 11.416], [9.126, 8.83, 7.301], [4.536, 3.407, 20.163], [10.117, 4.784, 8.025], [3.852, 3.66, 6.312], [1.049, 8.034, 7.367], [5.093, 8.874, 9.837], [8.272, 7.332, 5.3], [5.706, 0.946, 7.87], [7.2, 1.971, 9.822], [0.34, 10.142, 8.752], [5.2, 6.271, 6.926], [8.322, 10.027, 5.105], [3.523, 3.583, 7.872], [0.973, 0.788, 9.653], [3.468, 0.351, 16.483], [0.349, 3.769, 12.053], [0.749, 8.369, 12.022], [2.605, 4.09, 5.4], [10.39, 8.672, 8.303], [2.19, 0.143, 10.551], [1.002, 6.097, 11.183], [0.378, 9.246, 13.38], [6.425, 9.402, 10.541], [0.694, 4.592, 10.684], [1.323, 4.971, 5.774], [8.034, 4.657, 5.497], [4.728, 7.453, 5.921], [4.507, 6.543, 8.374], [7.152, 0.854, 8.621], [3.943, 8.838, 6.216], [3.016, 7.497, 10.253], [4.949, 4.838, 6.222], [9.977, 4.663, 9.625], [9.481, 3.463, 7.321], [6.614, 1.457, 5.424], [8.233, 0.871, 7.402], [0.058, 4.29, 5.035], [7.392, 9.926, 9.344], [4.231, 0.223, 17.966], [4.011, 7.948, 9.072], [1.112, 4.947, 7.402], [1.286, 8.006, 5.755], [10.362, 1.396, 10.653], [3.732, 2.463, 10.251], [4.82, 10.1, 5.79], [6.773, 6.34, 7.188], [1.068, 0.179, 12.913], [10.096, 7.792, 9.647], [9.26, 3.594, 5.703], [5.319, 1.043, 6.28], [2.716, 3.01, 9.115], [3.219, 9.219, 12.686], [4.004, 2.681, 11.855], [9.29, 6.03, 7.385], [9.034, 8.709, 5.676], [0.013, 8.662, 5.027], [8.076, 6.075, 6.304], [2.578, 8.879, 5.366], [1.52, 6.485, 5.277], [8.101, 0.973, 5.779], [7.065, 8.181, 11.332], [2.57, 0.074, 12.125], [10.384, 7.286, 11.145], [9.29, 9.559, 13.418], [3.565, 8.89, 7.795], [4.25, 2.17, 5.884], [5.229, 5.379, 18.189], [4.651, 7.137, 13.181], [6.885, 5.453, 23.267], [1.924, 0.985, 16.71], [4.173, 5.69, 23.367], [2.553, 8.576, 19.62], [2.329, 3.814, 15.672], [2.815, 6.798, 20.619], [3.201, 3.908, 12.555], [4.289, 1.787, 23.406], [8.197, 0.338, 23.409], [6.645, 9.102, 14.048], [0.216, 3.994, 17.689], [9.064, 7.834, 19.946], [7.512, 1.164, 15.297], [6.954, 7.38, 22.581], [1.391, 3.646, 21.798], [5.251, 7.403, 23.8], [10.471, 3.57, 23.386], [9.352, 9.713, 19.115], [9.894, 1.54, 17.722], [0.634, 2.731, 16.305], [3.306, 9.572, 21.248], [5.88, 9.07, 18.441], [8.281, 1.386, 20.947], [9.218, 6.088, 18.853], [9.547, 9.16, 23.202], [0.586, 7.49, 19.915], [3.799, 5.265, 19.696], [6.229, 0.293, 19.779], [7.864, 9.757, 15.735], [8.013, 8.138, 23.973], [8.3, 6.263, 21.436], [9.163, 5.19, 22.961], [5.68, 2.037, 21.973], [5.054, 1.939, 18.997], [2.703, 2.197, 22.325], [4.883, 5.477, 21.552], [3.878, 6.738, 15.758], [2.319, 5.103, 22.804], [2.968, 0.079, 23.566], [8.472, 9.094, 21.492], [6.375, 3.959, 21.819], [1.997, 4.271, 19.932], [1.466, 10.369, 19.723], [7.833, 4.971, 16.807], [10.246, 6.85, 23.446], [4.162, 9.017, 23.036], [7.257, 5.502, 18.616], [8.255, 1.049, 18.923], [4.62, 3.737, 23.881], [5.481, 0.098, 23.527], [8.008, 3.377, 22.865], [0.372, 6.56, 16.809], [2.606, 5.762, 17.944], [0.721, 5.506, 18.8], [7.202, 4.174, 20.06], [9.374, 1.882, 22.743], [6.222, 0.216, 11.504], [0.195, 0.432, 23.354], [6.794, 2.307, 18.033], [0.397, 10.236, 17.861], [6.817, 0.197, 21.901], [4.045, 4.773, 16.514], [7.149, 7.584, 19.096], [2.866, 7.43, 23.262], [1.676, 0.301, 21.833], [8.124, 1.998, 12.376], [1.283, 6.908, 22.055], [5.788, 8.851, 21.633], [0.36, 1.928, 21.295], [0.079, 5.227, 21.356], [0.825, 8.876, 22.169], [9.734, 9.606, 16.363], [10.066, 1.87, 12.528], [9.182, 6.767, 12.055], [4.527, 1.097, 15.508], [0.594, 2.277, 14.187], [7.973, 8.003, 13.03], [1.77, 8.719, 17.68], [2.939, 7.23, 12.251], [4.265, 8.071, 18.818], [1.998, 7.534, 16.069], [10.259, 4.364, 14.976], [5.637, 2.72, 11.972], [1.947, 6.177, 13.784], [7.369, 10.299, 17.606], [4.323, 2.91, 17.431], [5.459, 4.067, 15.331], [1.055, 8.55, 14.623], [6.101, 8.559, 16.467], [4.902, 8.328, 14.792], [6.039, 2.323, 15.997], [3.434, 1.333, 12.581], [1.57, 4.233, 13.789], [3.375, 9.366, 15.737], [8.392, 7.313, 14.889], [9.296, 5.836, 15.848]]}, "structure_after_r2SCAN": {"cell_angstrom": [10.5, 10.5, 29.0], "elements": "O O O Si O O Si Si O O O O O O Si O O Si Si O O O Si O O Si Si Si Si O O O Si Si O O O O O O O O O Si O Si O O O O O O Si Si Si O Si O Si O Si O O Si O Si Si O O O O O O O Hf Hf O O O Hf O O O Hf O Hf Hf O O O O Hf O Hf O O Hf O Hf O Hf O O Hf O Hf O O O O O O Hf O O O O Hf Hf Hf O O O O O Hf O Hf O O O Hf Hf Hf O O Hf O Hf O O O O O Sn O O O Sn O Zr O Zr O O O O O O O O Zr Zr O Sn O O Sn", "tags": "010101000100110001111001111100000010100001110011001100111000000011110011212111122111122221111111211112222122122221112211222111121211211221221121111111111111111111111111", "positions_angstrom": [[1.491, 1.993, 8.649], [1.992, 4.251, 9.886], [9.067, 2.102, 5.143], [6.809, 1.769, 11.386], [9.126, 8.83, 7.301], [4.292, 3.949, 19.971], [10.117, 4.784, 8.025], [3.852, 3.66, 6.312], [1.049, 8.034, 7.367], [5.041, 8.897, 9.844], [8.272, 7.332, 5.3], [5.706, 0.946, 7.87], [7.199, 1.988, 9.798], [0.363, 10.138, 8.75], [5.2, 6.271, 6.926], [8.322, 10.027, 5.105], [3.523, 3.583, 7.872], [0.972, 0.792, 9.655], [3.182, 0.74, 16.353], [0.308, 3.826, 11.989], [0.744, 8.472, 11.943], [2.605, 4.09, 5.4], [10.39, 8.672, 8.303], [2.176, 0.16, 10.582], [0.934, 6.166, 11.098], [0.269, 9.33, 13.287], [6.389, 9.42, 10.513], [0.665, 4.653, 10.635], [1.323, 4.971, 5.774], [8.034, 4.657, 5.497], [4.728, 7.453, 5.921], [4.507, 6.543, 8.374], [7.152, 0.854, 8.621], [3.943, 8.838, 6.216], [2.953, 7.519, 10.196], [4.949, 4.838, 6.222], [9.932, 4.663, 9.609], [9.481, 3.463, 7.321], [6.614, 1.457, 5.424], [8.233, 0.871, 7.402], [0.058, 4.29, 5.035], [7.374, 9.919, 9.325], [3.936, 0.66, 17.848], [3.997, 7.949, 9.059], [1.112, 4.947, 7.402], [1.286, 8.006, 5.755], [10.354, 1.41, 10.639], [3.706, 2.48, 10.244], [4.82, 10.1, 5.79], [6.773, 6.34, 7.188], [1.032, 0.265, 12.934], [10.02, 7.826, 9.638], [9.26, 3.594, 5.703], [5.319, 1.043, 6.28], [2.696, 3.029, 9.11], [3.176, 9.294, 12.788], [3.992, 2.709, 11.839], [9.29, 6.03, 7.385], [9.034, 8.709, 5.676], [0.013, 8.662, 5.027], [8.076, 6.075, 6.304], [2.578, 8.879, 5.366], [1.52, 6.485, 5.277], [8.101, 0.973, 5.779], [7.01, 8.185, 11.296], [2.528, 0.135, 12.161], [10.33, 7.36, 11.143], [9.202, 9.703, 13.194], [3.565, 8.89, 7.795], [4.25, 2.17, 5.884], [4.956, 5.864, 17.992], [4.616, 7.285, 13.093], [6.566, 5.975, 23.09], [1.653, 1.38, 16.615], [3.854, 6.212, 23.189], [2.258, 9.101, 19.488], [2.129, 4.159, 15.627], [2.48, 7.309, 20.446], [3.171, 3.916, 12.534], [3.971, 2.309, 23.229], [7.878, 0.86, 23.231], [6.509, 9.337, 13.918], [-0.037, 4.449, 17.615], [8.723, 8.326, 19.769], [7.199, 1.566, 15.099], [6.636, 7.902, 22.403], [1.072, 4.168, 21.62], [4.932, 7.925, 23.622], [10.152, 4.092, 23.209], [9.025, 10.188, 18.928], [9.588, 2.0, 17.557], [0.368, 3.133, 16.264], [3.016, 10.135, 21.065], [5.552, 9.538, 18.256], [7.968, 1.906, 20.773], [8.914, 6.59, 18.655], [9.228, 9.683, 23.024], [0.254, 8.005, 19.76], [3.526, 5.81, 19.52], [5.948, 0.772, 19.614], [7.547, 10.2, 15.595], [7.694, 8.66, 23.796], [7.981, 6.785, 21.258], [8.844, 5.712, 22.783], [5.361, 2.559, 21.796], [4.761, 2.414, 18.866], [2.385, 2.719, 22.147], [4.564, 5.999, 21.374], [3.66, 7.152, 15.58], [2.0, 5.625, 22.626], [2.649, 0.601, 23.388], [8.153, 9.616, 21.314], [6.056, 4.481, 21.641], [1.761, 4.789, 19.773], [1.129, 10.881, 19.562], [7.601, 5.201, 16.71], [9.927, 7.372, 23.269], [3.844, 9.539, 22.859], [6.979, 5.944, 18.426], [7.948, 1.515, 18.767], [4.301, 4.26, 23.704], [5.162, 0.62, 23.349], [7.689, 3.899, 22.688], [0.103, 6.949, 16.707], [2.317, 6.299, 17.756], [0.421, 6.01, 18.694], [6.929, 4.68, 19.902], [9.055, 2.404, 22.566], [6.199, 0.248, 11.458], [-0.124, 0.954, 23.176], [6.504, 2.745, 17.882], [0.077, 10.686, 17.689], [6.498, 0.719, 21.723], [3.828, 5.199, 16.332], [6.835, 8.056, 18.894], [2.547, 7.952, 23.085], [1.358, 0.823, 21.656], [8.107, 2.045, 12.326], [0.964, 7.43, 21.877], [5.469, 9.373, 21.456], [0.043, 2.455, 21.118], [-0.232, 5.737, 21.145], [0.506, 9.399, 21.992], [9.44, 10.082, 16.147], [10.035, 1.924, 12.491], [9.165, 6.902, 12.12], [4.236, 1.519, 15.396], [0.512, 2.448, 14.147], [7.866, 8.135, 13.02], [1.445, 9.189, 17.591], [2.894, 7.28, 12.192], [3.944, 8.504, 18.662], [1.84, 7.902, 16.139], [10.063, 4.566, 14.894], [5.622, 2.755, 11.94], [1.888, 6.199, 13.565], [7.052, 10.759, 17.44], [4.096, 3.366, 17.284], [5.205, 4.483, 15.152], [0.824, 8.576, 14.547], [5.745, 9.054, 16.291], [4.643, 8.708, 14.543], [5.764, 2.741, 15.856], [3.444, 1.362, 12.576], [1.508, 4.292, 13.693], [3.091, 9.75, 15.642], [8.139, 7.444, 14.844], [9.116, 6.036, 15.795]]}, "run_times": ["melt and quench of 2 cells with the learned potential PET-MAD, 64 runs (168 atoms): 2,034 to 7,077 s each on 4 vCPUs (AMD EPYC, Intel Xeon).", "r²SCAN relaxation, 127 runs (168 atoms): 129 to 1,223 s each on 16 vCPUs (AMD EPYC, Intel Xeon).", "HSE06 single point, 4 runs (168 atoms): 592 to 696 s each on 16 vCPUs (AMD EPYC, Intel Xeon)."]}